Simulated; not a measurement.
{"formula": "Y3NiIn3Sn2", "space_group": "P-62m", "property": "Bader charges", "method": {"name": "r²SCAN, with Bader's analysis of the density", "program": "our DFT code", "known_error": "In our tests on over 100 crystals, our DFT code's and VASP's mean charges of an element differed by 0.01 e in the median, and by about 0.3 e at most, in perchlorates, where our DFT code's match a calculation with all the electrons."}, "notes": ["A Bader charge is not an oxidation state: in a salt it's usually smaller, and in an alloy it also counts how the atoms share the space.", "Our own script averages the atoms' charges, and gives any maximum of the density on a bond between two like atoms of a non-metal or metalloid to those atoms.", "Electrons between the atoms, as in an electride, count as an atom's unless the density has a maximum there.", "The values leave out spin–orbit coupling."], "caution": "The crystal's structure or ground state is in some doubt; see the notes after the results.", "structure": {"cell": {"a": 7.567, "c": 4.323}, "sites": [["Y", "3f", 0.3842, 0, 0], ["Ni", "1a", 0, 0, 0], ["In", "3g", 0.7694, 0, 0.5], ["Sn", "2d", "1/3", "2/3", 0.5]], "relaxed_in": "r²SCAN", "starting_structure": "a calculated one from the Alexandria database"}, "values": {"mean_charges_e": {"Y": 1.57, "Ni": -0.9, "In": -0.3, "Sn": -1.46}, "mean_basin_volumes_Å3": {"Y": 17.5, "Ni": 18.6, "In": 25.0, "Sn": 34.2}}, "ground_state": {"method": "r²SCAN", "program": "our DFT code", "energy_above_hull_meV_per_atom": 20, "magnetic_order": "antiferromagnetic"}, "notes_on_the_results": {"notes": ["The remaining notes are on the crystal's structure and ground state.", "DFT often gives a metal weak moments that the real one lacks, so this one's may not be real."]}, "run_times": {"this_property": ["Our DFT code, r²SCAN single point with Bader charges (18 atoms, 288 k-points, spin-polarised): 1.9 min on 16 vCPUs (AMD EPYC)."]}}